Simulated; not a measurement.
{"material": "amorphous Be₀.₉Ta₀.₁O₁.₁₅ on 4H-SiC", "family": "amorphous insulators on GaN and silicon carbide", "design": {"channel": "4H-SiC", "host": "Be", "guest": "Ta", "share": 0.1, "nitrogen": 0}, "what": "one periodic stack of amorphous Be₀.₉Ta₀.₁O₁.₁₅ and 4H-SiC(0001), with two interfaces", "formula": "Be54Ta6C120H24O81Si120", "method": "Quenched from the melt with the learned potential PET-MAD, and partly relaxed in r²SCAN with the channel's inner planes held. The barriers use this stack's line-up, HSE06 edges for the channel, and dielectric-dependent PBE0 edges for the vibrating glass. The channel is two mirrored halves, whose backs are capped with hydrogen and face each other across a gap.", "check_against_measurements": {"summary": "Barriers for holes were compared with 18 photoemission values from three groups, mostly of simple oxides on GaN. A change of insulator within one group's values was 0.63 eV off, against 1.03 eV for predicting no change, but among the metal oxides alone it was hardly better than predicting no change. Barriers for electrons failed the same check (1.6 eV off, no better than no change), and oxynitrides, the interface's own dipole and the other properties are unchecked.", "properties": {"barrier for holes": {"bar": "missed, with an error in a change of 0.63 eV, where 0.5 was allowed and predicting no change gives 1.03", "least_change_taken_as_resolved": "0.65 eV"}}, "failed": {"barrier for electrons": "an error in a change of 1.63 eV, against a bar of 0.50 and 1.60 for predicting no change"}}, "known_limit": "Against 12 measured cases on GaN and SiC, ten of this method's conduction edges were within about 0.8 eV, as often high as low. MgO's was about 3 eV too low, and that of an oxide of Al and Ti 1.5 eV too high. So a change in the barrier for electrons between insulators was no better than predicting none.", "caveats": ["By our own rule, a cell is partly crystallised if its cations' strongest Bragg peak is over half a perfect crystal's. Glassy ones have 0.15 to 0.4 of it, and some lie between.", "The hybrid's gaps of these glasses can miss those of real films by about 2 eV either way. Silica's is 9.9 eV against a measured 8.9 (Afanas'ev and Stesmans, 2000), and MgO's barriers on GaN are 2.3 eV for holes and 0.1 for electrons, against a measured 1.2 and 2.8 (Supardan and colleagues, 2019)."], "quench_ps": 14.4, "partly_crystallised": false, "strongest_bragg_peak_of_the_cations": 0.351, "barriers_ev": {"electrons": 1.962, "holes": 2.485}, "r2scan_gap_at_one_k_point_ev": 2.354, "largest_force_left_ev_angstrom": 0.063, "structure_from_learned_potential": {"lattice_angstrom": [[9.228, 5.328, 0.0], [-9.228, 5.328, 0.0], [0.0, 0.0, 43.308]], "sites_fractional": [["Si", 0.9988, 0.5009, 0.633], ["Si", 0.1596, 0.8282, 0.6336], ["Si", 0.0011, 0.9954, 0.6359], ["Si", 0.1699, 0.3369, 0.6327], ["Si", 0.3381, 0.6663, 0.6312], ["Si", 0.3416, 0.1729, 0.6341], ["Si", 0.5025, 0.503, 0.6302], ["Si", 0.6654, 0.8328, 0.6313], ["Si", 0.5004, 0.9983, 0.6327], ["Si", 0.6691, 0.3383, 0.6312], ["Si", 0.8311, 0.6694, 0.6316], ["Si", 0.8336, 0.168, 0.6333], ["C", 0.1684, 0.6661, 0.6192], ["C", 0.3309, 0.9989, 0.6205], ["C", 0.1677, 0.1658, 0.621], ["C", 0.3351, 0.5002, 0.6168], ["C", 0.5007, 0.8344, 0.6168], ["C", 0.5023, 0.3362, 0.6171], ["C", 0.667, 0.6681, 0.6166], ["C", 0.8363, 0.0004, 0.6198], ["C", 0.6658, 0.168, 0.6186], ["C", 0.8357, 0.5036, 0.6177], ["C", 0.9994, 0.8336, 0.6179], ["C", 0.0013, 0.3354, 0.6188], ["Si", 0.1668, 0.6665, 0.5748], ["Si", 0.3325, 0.9997, 0.5755], ["Si", 0.1664, 0.1659, 0.5757], ["Si", 0.3335, 0.5, 0.5738], ["Si", 0.5001, 0.8336, 0.5739], ["Si", 0.5001, 0.3335, 0.574], ["Si", 0.6668, 0.6669, 0.5737], ["Si", 0.8344, 0.0001, 0.5753], ["Si", 0.6663, 0.1667, 0.5748], ["Si", 0.8339, 0.5007, 0.5743], ["Si", 1.0, 0.8339, 0.5746], ["Si", 0.0002, 0.3339, 0.5749], ["C", 0.1667, 0.5, 0.5602], ["C", 0.3333, 0.8333, 0.5602], ["C", 0.1667, 1.0, 0.5602], ["C", 0.3333, 0.3333, 0.5602], ["C", 0.5, 0.6667, 0.5602], ["C", 0.5, 0.1667, 0.5602], ["C", 0.6667, 0.5, 0.5602], ["C", 0.8333, 0.8333, 0.5602], ["C", 0.6667, 1.0, 0.5602], ["C", 0.8333, 0.3333, 0.5602], ["C", 0.0, 0.6667, 0.5602], ["C", 0.0, 0.1667, 0.5602], ["Si", 0.1667, 0.5, 0.5165], ["Si", 0.3333, 0.8333, 0.5165], ["Si", 0.1667, 1.0, 0.5165], ["Si", 0.3333, 0.3333, 0.5165], ["Si", 0.5, 0.6667, 0.5165], ["Si", 0.5, 0.1667, 0.5165], ["Si", 0.6667, 0.5, 0.5165], ["Si", 0.8333, 0.8333, 0.5165], ["Si", 0.6667, 1.0, 0.5165], ["Si", 0.8333, 0.3333, 0.5165], ["Si", 0.0, 0.6667, 0.5165], ["Si", 0.0, 0.1667, 0.5165], ["C", 0.1667, 0.6667, 0.5019], ["C", 0.3333, 0.0, 0.5019], ["C", 0.1667, 0.1667, 0.5019], ["C", 0.3333, 0.5, 0.5019], ["C", 0.5, 0.8333, 0.5019], ["C", 0.5, 0.3333, 0.5019], ["C", 0.6667, 0.6667, 0.5019], ["C", 0.8333, 0.0, 0.5019], ["C", 0.6667, 0.1667, 0.5019], ["C", 0.8333, 0.5, 0.5019], ["C", 0.0, 0.8333, 0.5019], ["C", 0.0, 0.3333, 0.5019], ["Si", 0.1667, 0.6667, 0.4584], ["Si", 0.3333, 0.0, 0.4584], ["Si", 0.1667, 0.1667, 0.4584], ["Si", 0.3333, 0.5, 0.4584], ["Si", 0.5, 0.8333, 0.4584], ["Si", 0.5, 0.3333, 0.4584], ["Si", 0.6667, 0.6667, 0.4584], ["Si", 0.8333, 0.0, 0.4584], ["Si", 0.6667, 0.1667, 0.4584], ["Si", 0.8333, 0.5, 0.4584], ["Si", 0.0, 0.8333, 0.4584], ["Si", 0.0, 0.3333, 0.4584], ["C", 1.0, 0.5, 0.444], ["C", 0.1667, 0.8333, 0.444], ["C", 0.0, 0.0, 0.444], ["C", 0.1667, 0.3333, 0.444], ["C", 0.3333, 0.6667, 0.444], ["C", 0.3333, 0.1667, 0.444], ["C", 0.5, 0.5, 0.444], ["C", 0.6667, 0.8333, 0.444], ["C", 0.5, 1.0, 0.444], ["C", 0.6667, 0.3333, 0.444], ["C", 0.8333, 0.6667, 0.444], ["C", 0.8333, 0.1667, 0.444], ["Si", 1.0, 0.5, 0.4002], ["Si", 0.1667, 0.8333, 0.4002], ["Si", 0.0, 0.0, 0.4002], ["Si", 0.1667, 0.3333, 0.4002], ["Si", 0.3333, 0.6667, 0.4002], ["Si", 0.3333, 0.1667, 0.4002], ["Si", 0.5, 0.5, 0.4002], ["Si", 0.6667, 0.8333, 0.4002], ["Si", 0.5, 1.0, 0.4002], ["Si", 0.6667, 0.3333, 0.4002], ["Si", 0.8333, 0.6667, 0.4002], ["Si", 0.8333, 0.1667, 0.4002], ["C", 0.1667, 0.6667, 0.3857], ["C", 0.3333, 0.0, 0.3857], ["C", 0.1667, 0.1667, 0.3857], ["C", 0.3333, 0.5, 0.3857], ["C", 0.5, 0.8333, 0.3857], ["C", 0.5, 0.3333, 0.3857], ["C", 0.6667, 0.6667, 0.3857], ["C", 0.8333, 0.0, 0.3857], ["C", 0.6667, 0.1667, 0.3857], ["C", 0.8333, 0.5, 0.3857], ["C", 0.0, 0.8333, 0.3857], ["C", 0.0, 0.3333, 0.3857], ["H", 0.1667, 0.6667, 0.361], ["H", 0.3333, 0.0, 0.361], ["H", 0.1667, 0.1667, 0.361], ["H", 0.3333, 0.5, 0.361], ["H", 0.5, 0.8333, 0.361], ["H", 0.5, 0.3333, 0.361], ["H", 0.6667, 0.6667, 0.361], ["H", 0.8333, 0.0, 0.361], ["H", 0.6667, 0.1667, 0.361], ["H", 0.8333, 0.5, 0.361], ["H", 0.0, 0.8333, 0.361], ["H", 0.0, 0.3333, 0.361], ["Si", 0.0009, 0.5058, 0.001], ["Si", 0.1694, 0.837, 0.0013], ["Si", 0.0027, 0.0012, 0.9987], ["Si", 0.162, 0.3431, 0.9984], ["Si", 0.3321, 0.6737, 0.0026], ["Si", 0.3309, 0.1688, 0.0002], ["Si", 0.4973, 0.5065, 0.9975], ["Si", 0.6654, 0.8387, 0.9977], ["Si", 0.4976, 0.0044, 0.0013], ["Si", 0.6615, 0.3324, 0.9984], ["Si", 0.835, 0.6698, 0.9991], ["Si", 0.8342, 0.1729, 0.9996], ["C", 0.1665, 0.671, 0.0164], ["C", 0.3317, 0.0039, 0.016], ["C", 0.1647, 0.1731, 0.0127], ["C", 0.3314, 0.5041, 0.0139], ["C", 0.5011, 0.8383, 0.0149], ["C", 0.4969, 0.3385, 0.0132], ["C", 0.6667, 0.6709, 0.0125], ["C", 0.8344, 0.0019, 0.0125], ["C", 0.666, 0.1688, 0.0145], ["C", 0.8304, 0.5006, 0.0135], ["C", 0.0013, 0.8361, 0.0145], ["C", 0.9989, 0.3387, 0.0153], ["Si", 0.1666, 0.6673, 0.0591], ["Si", 0.333, 0.0007, 0.0588], ["Si", 0.1661, 0.1681, 0.0574], ["Si", 0.3328, 0.4999, 0.0579], ["Si", 0.5008, 0.8344, 0.0583], ["Si", 0.4996, 0.3348, 0.0574], ["Si", 0.6667, 0.6673, 0.0571], ["Si", 0.8333, 0.9997, 0.0572], ["Si", 0.6667, 0.1673, 0.0579], ["Si", 0.8323, 0.4995, 0.0576], ["Si", 0.0001, 0.8339, 0.0581], ["Si", 0.9999, 0.3343, 0.0583], ["C", 0.1667, 0.5, 0.0725], ["C", 0.3333, 0.8333, 0.0725], ["C", 0.1667, 1.0, 0.0725], ["C", 0.3333, 0.3333, 0.0725], ["C", 0.5, 0.6667, 0.0725], ["C", 0.5, 0.1667, 0.0725], ["C", 0.6667, 0.5, 0.0725], ["C", 0.8333, 0.8333, 0.0725], ["C", 0.6667, 1.0, 0.0725], ["C", 0.8333, 0.3333, 0.0725], ["C", 0.0, 0.6667, 0.0725], ["C", 0.0, 0.1667, 0.0725], ["Si", 0.1667, 0.5, 0.1163], ["Si", 0.3333, 0.8333, 0.1163], ["Si", 0.1667, 1.0, 0.1163], ["Si", 0.3333, 0.3333, 0.1163], ["Si", 0.5, 0.6667, 0.1163], ["Si", 0.5, 0.1667, 0.1163], ["Si", 0.6667, 0.5, 0.1163], ["Si", 0.8333, 0.8333, 0.1163], ["Si", 0.6667, 1.0, 0.1163], ["Si", 0.8333, 0.3333, 0.1163], ["Si", 0.0, 0.6667, 0.1163], ["Si", 0.0, 0.1667, 0.1163], ["C", 0.1667, 0.6667, 0.1308], ["C", 0.3333, 0.0, 0.1308], ["C", 0.1667, 0.1667, 0.1308], ["C", 0.3333, 0.5, 0.1308], ["C", 0.5, 0.8333, 0.1308], ["C", 0.5, 0.3333, 0.1308], ["C", 0.6667, 0.6667, 0.1308], ["C", 0.8333, 0.0, 0.1308], ["C", 0.6667, 0.1667, 0.1308], ["C", 0.8333, 0.5, 0.1308], ["C", 0.0, 0.8333, 0.1308], ["C", 0.0, 0.3333, 0.1308], ["Si", 0.1667, 0.6667, 0.1744], ["Si", 0.3333, 0.0, 0.1744], ["Si", 0.1667, 0.1667, 0.1744], ["Si", 0.3333, 0.5, 0.1744], ["Si", 0.5, 0.8333, 0.1744], ["Si", 0.5, 0.3333, 0.1744], ["Si", 0.6667, 0.6667, 0.1744], ["Si", 0.8333, 0.0, 0.1744], ["Si", 0.6667, 0.1667, 0.1744], ["Si", 0.8333, 0.5, 0.1744], ["Si", 0.0, 0.8333, 0.1744], ["Si", 0.0, 0.3333, 0.1744], ["C", 1.0, 0.5, 0.1888], ["C", 0.1667, 0.8333, 0.1888], ["C", 0.0, 0.0, 0.1888], ["C", 0.1667, 0.3333, 0.1888], ["C", 0.3333, 0.6667, 0.1888], ["C", 0.3333, 0.1667, 0.1888], ["C", 0.5, 0.5, 0.1888], ["C", 0.6667, 0.8333, 0.1888], ["C", 0.5, 1.0, 0.1888], ["C", 0.6667, 0.3333, 0.1888], ["C", 0.8333, 0.6667, 0.1888], ["C", 0.8333, 0.1667, 0.1888], ["Si", 1.0, 0.5, 0.2326], ["Si", 0.1667, 0.8333, 0.2326], ["Si", 0.0, 0.0, 0.2326], ["Si", 0.1667, 0.3333, 0.2326], ["Si", 0.3333, 0.6667, 0.2326], ["Si", 0.3333, 0.1667, 0.2326], ["Si", 0.5, 0.5, 0.2326], ["Si", 0.6667, 0.8333, 0.2326], ["Si", 0.5, 1.0, 0.2326], ["Si", 0.6667, 0.3333, 0.2326], ["Si", 0.8333, 0.6667, 0.2326], ["Si", 0.8333, 0.1667, 0.2326], ["C", 0.1667, 0.6667, 0.2471], ["C", 0.3333, 0.0, 0.2471], ["C", 0.1667, 0.1667, 0.2471], ["C", 0.3333, 0.5, 0.2471], ["C", 0.5, 0.8333, 0.2471], ["C", 0.5, 0.3333, 0.2471], ["C", 0.6667, 0.6667, 0.2471], ["C", 0.8333, 0.0, 0.2471], ["C", 0.6667, 0.1667, 0.2471], ["C", 0.8333, 0.5, 0.2471], ["C", 0.0, 0.8333, 0.2471], ["C", 0.0, 0.3333, 0.2471], ["H", 0.1667, 0.6667, 0.2718], ["H", 0.3333, 0.0, 0.2718], ["H", 0.1667, 0.1667, 0.2718], ["H", 0.3333, 0.5, 0.2718], ["H", 0.5, 0.8333, 0.2718], ["H", 0.5, 0.3333, 0.2718], ["H", 0.6667, 0.6667, 0.2718], ["H", 0.8333, 0.0, 0.2718], ["H", 0.6667, 0.1667, 0.2718], ["H", 0.8333, 0.5, 0.2718], ["H", 0.0, 0.8333, 0.2718], ["H", 0.0, 0.3333, 0.2718], ["O", 0.5002, 0.9694, 0.6697], ["Be", 0.6851, 0.1641, 0.7554], ["Be", 0.4151, 0.9123, 0.8752], ["Be", 0.3467, 0.7064, 0.9025], ["O", 0.9662, 0.7356, 0.725], ["O", 0.6947, 0.9171, 0.8847], ["O", 0.7667, 0.4203, 0.8739], ["O", 0.7978, 0.7753, 0.8482], ["Be", 0.5509, 0.7421, 0.7816], ["Be", 0.6105, 0.942, 0.7404], ["O", 0.986, 0.5113, 0.6717], ["O", 0.1835, 0.0067, 0.9101], ["O", 0.3643, 0.7462, 0.8648], ["O", 0.7062, 0.5172, 0.8228], ["Be", 0.1655, 0.5314, 0.9475], ["Be", 0.8854, 0.5605, 0.744], ["O", 0.1196, 0.4201, 0.7677], ["O", 0.8069, 0.4247, 0.722], ["O", 0.0289, 0.5365, 0.9635], ["Ta", 0.8835, 0.5278, 0.8399], ["O", 0.3971, 0.0572, 0.7215], ["O", 0.6303, 0.3046, 0.962], ["Ta", 0.8476, 0.0414, 0.7922], ["O", 0.188, 0.6478, 0.8096], ["Be", 0.9408, 0.2719, 0.8355], ["Ta", 0.395, 0.0595, 0.7689], ["Be", 0.547, 0.9725, 0.8067], ["O", 0.0004, 0.1789, 0.8171], ["O", 0.6386, 0.8277, 0.9599], ["Be", 0.9965, 0.2967, 0.7501], ["O", 0.687, 0.8765, 0.7614], ["O", 0.6405, 0.6682, 0.7909], ["Be", 0.4143, 0.4128, 0.7346], ["O", 0.0155, 0.6025, 0.7676], ["Be", 0.6758, 0.5456, 0.79], ["O", 0.0711, 0.9863, 0.8463], ["Be", 0.5162, 0.5401, 0.9215], ["O", 0.3628, 0.8722, 0.9126], ["O", 0.3823, 0.4243, 0.7686], ["O", 0.8641, 0.6766, 0.9621], ["O", 0.8517, 0.1843, 0.9629], ["Be", 0.1145, 0.739, 0.7434], ["O", 0.3753, 0.6675, 0.7624], ["O", 0.1425, 0.3633, 0.9603], ["Ta", 0.8027, 0.774, 0.7499], ["O", 0.2744, 0.2752, 0.8222], ["Be", 0.9902, 0.2293, 0.9457], ["Be", 0.1048, 0.7321, 0.7949], ["O", 0.1929, 0.6891, 0.719], ["Ta", 0.5773, 0.3503, 0.893], ["O", 0.5044, 0.5927, 0.8457], ["Be", 0.0681, 0.6152, 0.8996], ["O", 0.8188, 0.6836, 0.6696], ["O", 0.6408, 0.8075, 0.6689], ["O", 0.6698, 0.6887, 0.7188], ["O", 0.3267, 0.1457, 0.9624], ["Be", 0.6673, 0.68, 0.6834], ["Be", 0.205, 0.6253, 0.8478], ["Be", 0.3389, 0.8581, 0.9483], ["O", 0.3891, 0.207, 0.6706], ["O", 0.1437, 0.232, 0.8709], ["O", 0.7469, 0.5533, 0.7594], ["O", 0.8328, 0.1765, 0.6696], ["Be", 0.0648, 0.5048, 0.788], ["Be", 0.9471, 0.848, 0.8282], ["O", 0.4925, 0.6861, 0.9153], ["Be", 0.3359, 0.0148, 0.9037], ["Be", 0.1678, 0.9866, 0.8732], ["Be", 0.0107, 0.6744, 0.9499], ["Be", 0.1155, 0.1474, 0.838], ["Be", 0.9734, 0.7941, 0.6878], ["O", 0.1989, 0.367, 0.6696], ["O", 0.4835, 0.8463, 0.7169], ["O", 0.508, 0.3576, 0.7187], ["Be", 0.1134, 0.6593, 0.6887], ["O", 0.973, 0.6639, 0.9153], ["O", 0.5617, 0.0517, 0.8645], ["O", 0.1179, 0.7935, 0.671], ["O", 0.9741, 0.1313, 0.9182], ["O", 0.6842, 0.098, 0.7204], ["O", 0.4804, 0.7899, 0.8106], ["Be", 0.0417, 0.0464, 0.7077], ["O", 0.4814, 0.2752, 0.8563], ["O", 0.2948, 0.153, 0.7735], ["O", 0.4189, 0.4058, 0.8983], ["O", 0.6756, 0.365, 0.6691], ["O", 0.2224, 0.8566, 0.7695], ["O", 0.483, 0.17, 0.9142], ["Be", 0.3331, 0.7085, 0.7935], ["Be", 0.3421, 0.7277, 0.7318], ["Be", 0.9938, 0.1894, 0.8855], ["O", 0.0607, 0.6057, 0.8639], ["O", 0.9095, 0.9001, 0.7923], ["O", 0.4479, 0.0487, 0.8119], ["Be", 0.9393, 0.9794, 0.9287], ["O", 0.2241, 0.4874, 0.8498], ["O", 0.0004, 0.2471, 0.7171], ["Be", 0.1637, 0.2997, 0.7054], ["O", 0.9853, 0.7201, 0.8189], ["Be", 0.6639, 0.6463, 0.832], ["O", 0.924, 0.9533, 0.7312], ["O", 0.3336, 0.6837, 0.9638], ["Be", 0.8277, 0.6718, 0.9237], ["O", 0.5987, 0.2462, 0.7616], ["O", 0.0271, 0.9995, 0.9605], ["O", 0.3102, 0.4604, 0.7183], ["O", 0.3135, 0.9867, 0.8667], ["Ta", 0.3277, 0.3974, 0.8576], ["O", 0.4856, 0.5337, 0.9602], ["O", 0.6663, 0.5438, 0.9137], ["Be", 0.457, 0.1018, 0.8474], ["Be", 0.2835, 0.4898, 0.757], ["Be", 0.3395, 0.5087, 0.6835], ["O", 0.0026, 0.9658, 0.6738], ["Be", 0.8403, 0.1702, 0.704], ["O", 0.1978, 0.1701, 0.7116], ["Be", 0.3148, 0.2904, 0.7883], ["O", 0.3572, 0.6621, 0.6694], ["O", 0.7091, 0.0189, 0.8197], ["O", 0.9315, 0.4036, 0.8177], ["Be", 0.3404, 0.1613, 0.7068], ["Be", 0.4938, 0.1629, 0.9505], ["O", 0.187, 0.5846, 0.9137], ["O", 0.473, 0.0025, 0.9637], ["Be", 0.4675, 0.7182, 0.8439], ["O", 0.5547, 0.9979, 0.7687], ["Be", 0.511, 0.0183, 0.7055], ["Be", 0.6582, 0.8313, 0.9171], ["Be", 0.4826, 0.6844, 0.9517], ["Be", 0.5011, 0.8195, 0.6819], ["Be", 0.6501, 0.3778, 0.739], ["Be", 0.5279, 0.3638, 0.683], ["O", 0.5105, 0.5102, 0.6693], ["O", 0.8255, 0.8285, 0.9138], ["O", 0.1763, 0.8282, 0.9627], ["O", 0.8748, 0.1976, 0.8663], ["Be", 0.1817, 0.0377, 0.9444], ["Be", 0.7092, 0.0574, 0.8681], ["Be", 0.8246, 0.4286, 0.688], ["Be", 0.7886, 0.8462, 0.878], ["O", 0.8479, 0.1918, 0.7671]]}, "structure_after_r2scan": {"lattice_angstrom": [[9.228, 5.328, 0.0], [-9.228, 5.328, 0.0], [0.0, 0.0, 43.308]], "sites_fractional": [["Si", 0.998, 0.498, 0.633], ["Si", 0.1593, 0.826, 0.6338], ["Si", 0.0005, 0.9932, 0.6362], ["Si", 0.169, 0.3333, 0.6328], ["Si", 0.3366, 0.6625, 0.6314], ["Si", 0.3409, 0.1695, 0.6342], ["Si", 0.5015, 0.4995, 0.6305], ["Si", 0.6649, 0.83, 0.6317], ["Si", 0.4996, 0.9947, 0.633], ["Si", 0.6684, 0.335, 0.6314], ["Si", 0.8309, 0.6668, 0.6317], ["Si", 0.8328, 0.1664, 0.6336], ["C", 0.1678, 0.664, 0.6194], ["C", 0.3306, 0.9961, 0.6206], ["C", 0.1673, 0.1632, 0.6209], ["C", 0.3342, 0.4972, 0.6169], ["C", 0.5, 0.8311, 0.617], ["C", 0.5017, 0.3334, 0.6172], ["C", 0.6664, 0.6655, 0.6169], ["C", 0.8353, 0.9985, 0.6203], ["C", 0.6648, 0.165, 0.6187], ["C", 0.8349, 0.5011, 0.6178], ["C", 0.999, 0.8315, 0.6181], ["C", 0.0009, 0.3329, 0.6189], ["Si", 0.1668, 0.6661, 0.575], ["Si", 0.3323, 0.9991, 0.5756], ["Si", 0.1663, 0.1653, 0.5758], ["Si", 0.3335, 0.4995, 0.574], ["Si", 0.5, 0.833, 0.5741], ["Si", 0.5001, 0.3332, 0.5741], ["Si", 0.6667, 0.6665, 0.5739], ["Si", 0.8342, 0.9998, 0.5756], ["Si", 0.666, 0.1661, 0.5749], ["Si", 0.8338, 0.5004, 0.5744], ["Si", 0.9999, 0.8335, 0.5748], ["Si", 0.0002, 0.3334, 0.575], ["C", 0.1667, 0.5, 0.5602], ["C", 0.3333, 0.8333, 0.5602], ["C", 0.1667, 1.0, 0.5602], ["C", 0.3333, 0.3333, 0.5602], ["C", 0.5, 0.6667, 0.5602], ["C", 0.5, 0.1667, 0.5602], ["C", 0.6667, 0.5, 0.5602], ["C", 0.8333, 0.8333, 0.5602], ["C", 0.6667, 1.0, 0.5602], ["C", 0.8333, 0.3333, 0.5602], ["C", 0.0, 0.6667, 0.5602], ["C", 0.0, 0.1667, 0.5602], ["Si", 0.1667, 0.5, 0.5165], ["Si", 0.3333, 0.8333, 0.5165], ["Si", 0.1667, 1.0, 0.5165], ["Si", 0.3333, 0.3333, 0.5165], ["Si", 0.5, 0.6667, 0.5165], ["Si", 0.5, 0.1667, 0.5165], ["Si", 0.6667, 0.5, 0.5165], ["Si", 0.8333, 0.8333, 0.5165], ["Si", 0.6667, 1.0, 0.5165], ["Si", 0.8333, 0.3333, 0.5165], ["Si", 0.0, 0.6667, 0.5165], ["Si", 0.0, 0.1667, 0.5165], ["C", 0.1667, 0.6667, 0.5019], ["C", 0.3333, 0.0, 0.5019], ["C", 0.1667, 0.1667, 0.5019], ["C", 0.3333, 0.5, 0.5019], ["C", 0.5, 0.8333, 0.5019], ["C", 0.5, 0.3333, 0.5019], ["C", 0.6667, 0.6667, 0.5019], ["C", 0.8333, 0.0, 0.5019], ["C", 0.6667, 0.1667, 0.5019], ["C", 0.8333, 0.5, 0.5019], ["C", 0.0, 0.8333, 0.5019], ["C", 0.0, 0.3333, 0.5019], ["Si", 0.1667, 0.6667, 0.4584], ["Si", 0.3333, 0.0, 0.4584], ["Si", 0.1667, 0.1667, 0.4584], ["Si", 0.3333, 0.5, 0.4584], ["Si", 0.5, 0.8333, 0.4584], ["Si", 0.5, 0.3333, 0.4584], ["Si", 0.6667, 0.6667, 0.4584], ["Si", 0.8333, 0.0, 0.4584], ["Si", 0.6667, 0.1667, 0.4584], ["Si", 0.8333, 0.5, 0.4584], ["Si", 0.0, 0.8333, 0.4584], ["Si", 0.0, 0.3333, 0.4584], ["C", 1.0, 0.5, 0.444], ["C", 0.1667, 0.8333, 0.444], ["C", 0.0, 0.0, 0.444], ["C", 0.1667, 0.3333, 0.444], ["C", 0.3333, 0.6667, 0.444], ["C", 0.3333, 0.1667, 0.444], ["C", 0.5, 0.5, 0.444], ["C", 0.6667, 0.8333, 0.444], ["C", 0.5, 1.0, 0.444], ["C", 0.6667, 0.3333, 0.444], ["C", 0.8333, 0.6667, 0.444], ["C", 0.8333, 0.1667, 0.444], ["Si", 1.0, 0.5, 0.4002], ["Si", 0.1667, 0.8333, 0.4002], ["Si", 0.0, 0.0, 0.4002], ["Si", 0.1667, 0.3333, 0.4002], ["Si", 0.3333, 0.6667, 0.4002], ["Si", 0.3333, 0.1667, 0.4002], ["Si", 0.5, 0.5, 0.4002], ["Si", 0.6667, 0.8333, 0.4002], ["Si", 0.5, 1.0, 0.4002], ["Si", 0.6667, 0.3333, 0.4002], ["Si", 0.8333, 0.6667, 0.4002], ["Si", 0.8333, 0.1667, 0.4002], ["C", 0.1667, 0.6667, 0.3857], ["C", 0.3333, 0.0, 0.3857], ["C", 0.1667, 0.1667, 0.3857], ["C", 0.3333, 0.5, 0.3857], ["C", 0.5, 0.8333, 0.3857], ["C", 0.5, 0.3333, 0.3857], ["C", 0.6667, 0.6667, 0.3857], ["C", 0.8333, 0.0, 0.3857], ["C", 0.6667, 0.1667, 0.3857], ["C", 0.8333, 0.5, 0.3857], ["C", 0.0, 0.8333, 0.3857], ["C", 0.0, 0.3333, 0.3857], ["H", 0.1667, 0.6667, 0.361], ["H", 0.3333, 0.0, 0.361], ["H", 0.1667, 0.1667, 0.361], ["H", 0.3333, 0.5, 0.361], ["H", 0.5, 0.8333, 0.361], ["H", 0.5, 0.3333, 0.361], ["H", 0.6667, 0.6667, 0.361], ["H", 0.8333, 0.0, 0.361], ["H", 0.6667, 0.1667, 0.361], ["H", 0.8333, 0.5, 0.361], ["H", 0.0, 0.8333, 0.361], ["H", 0.0, 0.3333, 0.361], ["Si", 0.0009, 0.5029, 0.0012], ["Si", 0.1693, 0.8341, 0.0015], ["Si", 0.003, 0.9988, 0.9991], ["Si", 0.1622, 0.3396, 0.9989], ["Si", 0.3322, 0.6705, 0.0028], ["Si", 0.3313, 0.1662, 0.0004], ["Si", 0.4978, 0.5034, 0.9981], ["Si", 0.6655, 0.8359, 0.998], ["Si", 0.4978, 0.0016, 0.0015], ["Si", 0.6614, 0.3297, 0.9985], ["Si", 0.8356, 0.6671, 0.9992], ["Si", 0.8343, 0.1703, 0.9997], ["C", 0.1667, 0.6685, 0.0165], ["C", 0.332, 0.0017, 0.0161], ["C", 0.1652, 0.1707, 0.0128], ["C", 0.3317, 0.5014, 0.0141], ["C", 0.5013, 0.8359, 0.0149], ["C", 0.4973, 0.3362, 0.0134], ["C", 0.6674, 0.6686, 0.0126], ["C", 0.8344, 0.9997, 0.0125], ["C", 0.6663, 0.1667, 0.0145], ["C", 0.8303, 0.498, 0.0135], ["C", 0.0013, 0.8339, 0.0146], ["C", 0.9989, 0.3362, 0.0154], ["Si", 0.1666, 0.667, 0.0591], ["Si", 0.3329, 0.0001, 0.0588], ["Si", 0.1662, 0.1677, 0.0575], ["Si", 0.3326, 0.4994, 0.0579], ["Si", 0.5008, 0.8341, 0.0583], ["Si", 0.4995, 0.3343, 0.0574], ["Si", 0.6669, 0.6669, 0.0571], ["Si", 0.8333, 0.9991, 0.0572], ["Si", 0.6668, 0.1668, 0.0579], ["Si", 0.8322, 0.4989, 0.0576], ["Si", 0.0002, 0.8335, 0.0581], ["Si", 0.9998, 0.3339, 0.0583], ["C", 0.1667, 0.5, 0.0725], ["C", 0.3333, 0.8333, 0.0725], ["C", 0.1667, 1.0, 0.0725], ["C", 0.3333, 0.3333, 0.0725], ["C", 0.5, 0.6667, 0.0725], ["C", 0.5, 0.1667, 0.0725], ["C", 0.6667, 0.5, 0.0725], ["C", 0.8333, 0.8333, 0.0725], ["C", 0.6667, 1.0, 0.0725], ["C", 0.8333, 0.3333, 0.0725], ["C", 0.0, 0.6667, 0.0725], ["C", 0.0, 0.1667, 0.0725], ["Si", 0.1667, 0.5, 0.1163], ["Si", 0.3333, 0.8333, 0.1163], ["Si", 0.1667, 1.0, 0.1163], ["Si", 0.3333, 0.3333, 0.1163], ["Si", 0.5, 0.6667, 0.1163], ["Si", 0.5, 0.1667, 0.1163], ["Si", 0.6667, 0.5, 0.1163], ["Si", 0.8333, 0.8333, 0.1163], ["Si", 0.6667, 1.0, 0.1163], ["Si", 0.8333, 0.3333, 0.1163], ["Si", 0.0, 0.6667, 0.1163], ["Si", 0.0, 0.1667, 0.1163], ["C", 0.1667, 0.6667, 0.1308], ["C", 0.3333, 0.0, 0.1308], ["C", 0.1667, 0.1667, 0.1308], ["C", 0.3333, 0.5, 0.1308], ["C", 0.5, 0.8333, 0.1308], ["C", 0.5, 0.3333, 0.1308], ["C", 0.6667, 0.6667, 0.1308], ["C", 0.8333, 0.0, 0.1308], ["C", 0.6667, 0.1667, 0.1308], ["C", 0.8333, 0.5, 0.1308], ["C", 0.0, 0.8333, 0.1308], ["C", 0.0, 0.3333, 0.1308], ["Si", 0.1667, 0.6667, 0.1744], ["Si", 0.3333, 0.0, 0.1744], ["Si", 0.1667, 0.1667, 0.1744], ["Si", 0.3333, 0.5, 0.1744], ["Si", 0.5, 0.8333, 0.1744], ["Si", 0.5, 0.3333, 0.1744], ["Si", 0.6667, 0.6667, 0.1744], ["Si", 0.8333, 0.0, 0.1744], ["Si", 0.6667, 0.1667, 0.1744], ["Si", 0.8333, 0.5, 0.1744], ["Si", 0.0, 0.8333, 0.1744], ["Si", 0.0, 0.3333, 0.1744], ["C", 1.0, 0.5, 0.1888], ["C", 0.1667, 0.8333, 0.1888], ["C", 0.0, 0.0, 0.1888], ["C", 0.1667, 0.3333, 0.1888], ["C", 0.3333, 0.6667, 0.1888], ["C", 0.3333, 0.1667, 0.1888], ["C", 0.5, 0.5, 0.1888], ["C", 0.6667, 0.8333, 0.1888], ["C", 0.5, 1.0, 0.1888], ["C", 0.6667, 0.3333, 0.1888], ["C", 0.8333, 0.6667, 0.1888], ["C", 0.8333, 0.1667, 0.1888], ["Si", 1.0, 0.5, 0.2326], ["Si", 0.1667, 0.8333, 0.2326], ["Si", 0.0, 0.0, 0.2326], ["Si", 0.1667, 0.3333, 0.2326], ["Si", 0.3333, 0.6667, 0.2326], ["Si", 0.3333, 0.1667, 0.2326], ["Si", 0.5, 0.5, 0.2326], ["Si", 0.6667, 0.8333, 0.2326], ["Si", 0.5, 1.0, 0.2326], ["Si", 0.6667, 0.3333, 0.2326], ["Si", 0.8333, 0.6667, 0.2326], ["Si", 0.8333, 0.1667, 0.2326], ["C", 0.1667, 0.6667, 0.2471], ["C", 0.3333, 0.0, 0.2471], ["C", 0.1667, 0.1667, 0.2471], ["C", 0.3333, 0.5, 0.2471], ["C", 0.5, 0.8333, 0.2471], ["C", 0.5, 0.3333, 0.2471], ["C", 0.6667, 0.6667, 0.2471], ["C", 0.8333, 0.0, 0.2471], ["C", 0.6667, 0.1667, 0.2471], ["C", 0.8333, 0.5, 0.2471], ["C", 0.0, 0.8333, 0.2471], ["C", 0.0, 0.3333, 0.2471], ["H", 0.1667, 0.6667, 0.2718], ["H", 0.3333, 0.0, 0.2718], ["H", 0.1667, 0.1667, 0.2718], ["H", 0.3333, 0.5, 0.2718], ["H", 0.5, 0.8333, 0.2718], ["H", 0.5, 0.3333, 0.2718], ["H", 0.6667, 0.6667, 0.2718], ["H", 0.8333, 0.0, 0.2718], ["H", 0.6667, 0.1667, 0.2718], ["H", 0.8333, 0.5, 0.2718], ["H", 0.0, 0.8333, 0.2718], ["H", 0.0, 0.3333, 0.2718], ["O", 0.4989, 0.9623, 0.6699], ["Be", 0.684, 0.1504, 0.7554], ["Be", 0.4154, 0.9017, 0.8752], ["Be", 0.3472, 0.6966, 0.9028], ["O", 0.9656, 0.7242, 0.7252], ["O", 0.6966, 0.9082, 0.8855], ["O", 0.7683, 0.4109, 0.8744], ["O", 0.7982, 0.7618, 0.8492], ["Be", 0.5511, 0.7299, 0.7819], ["Be", 0.6082, 0.9278, 0.7404], ["O", 0.9857, 0.5075, 0.6717], ["O", 0.1856, 0.0004, 0.9104], ["O", 0.3646, 0.7353, 0.865], ["O", 0.7063, 0.505, 0.8231], ["Be", 0.1655, 0.5246, 0.9479], ["Be", 0.8859, 0.548, 0.7441], ["O", 0.1183, 0.4058, 0.7675], ["O", 0.8083, 0.4118, 0.7222], ["O", 0.0299, 0.5323, 0.9637], ["Ta", 0.8844, 0.5151, 0.84], ["O", 0.3948, 0.0459, 0.7212], ["O", 0.6297, 0.3003, 0.962], ["Ta", 0.8482, 0.0286, 0.7916], ["O", 0.1876, 0.6341, 0.8098], ["Be", 0.9391, 0.2574, 0.8351], ["Ta", 0.3944, 0.0472, 0.7692], ["Be", 0.5482, 0.961, 0.8064], ["O", 0.0001, 0.1656, 0.8171], ["O", 0.6382, 0.8231, 0.96], ["Be", 0.9947, 0.2832, 0.7497], ["O", 0.6848, 0.8631, 0.7615], ["O", 0.6399, 0.6552, 0.7909], ["Be", 0.416, 0.4029, 0.7347], ["O", 0.0153, 0.5899, 0.7678], ["Be", 0.6753, 0.5326, 0.7903], ["O", 0.0709, 0.9756, 0.8468], ["Be", 0.516, 0.5311, 0.9222], ["O", 0.3637, 0.8631, 0.9129], ["O", 0.381, 0.4112, 0.7686], ["O", 0.8662, 0.6724, 0.9622], ["O", 0.8524, 0.1801, 0.963], ["Be", 0.1141, 0.7266, 0.7438], ["O", 0.3731, 0.6546, 0.7624], ["O", 0.1427, 0.3578, 0.9606], ["Ta", 0.801, 0.76, 0.7502], ["O", 0.2756, 0.2618, 0.8225], ["Be", 0.991, 0.2243, 0.9459], ["Be", 0.1047, 0.7184, 0.7953], ["O", 0.1913, 0.6783, 0.719], ["Ta", 0.5792, 0.342, 0.894], ["O", 0.506, 0.5817, 0.8464], ["Be", 0.0688, 0.6056, 0.8999], ["O", 0.8189, 0.6803, 0.6699], ["O", 0.6402, 0.8022, 0.6694], ["O", 0.6691, 0.6774, 0.719], ["O", 0.3279, 0.1429, 0.9625], ["Be", 0.6681, 0.6751, 0.6836], ["Be", 0.2049, 0.6113, 0.848], ["Be", 0.3393, 0.852, 0.9487], ["O", 0.3882, 0.2001, 0.6709], ["O", 0.1436, 0.2214, 0.8712], ["O", 0.7496, 0.5427, 0.7599], ["O", 0.8315, 0.1799, 0.6699], ["Be", 0.0641, 0.491, 0.788], ["Be", 0.9476, 0.8359, 0.8288], ["O", 0.4928, 0.6775, 0.9157], ["Be", 0.3366, 0.0053, 0.9039], ["Be", 0.1686, 0.9777, 0.8736], ["Be", 0.0143, 0.6711, 0.9502], ["Be", 0.1157, 0.1366, 0.838], ["Be", 0.9729, 0.7875, 0.6882], ["O", 0.1982, 0.3597, 0.6698], ["O", 0.4812, 0.8338, 0.717], ["O", 0.5145, 0.3542, 0.7191], ["Be", 0.1133, 0.6546, 0.6887], ["O", 0.9755, 0.6571, 0.9154], ["O", 0.5629, 0.041, 0.8646], ["O", 0.1183, 0.7904, 0.6714], ["O", 0.9742, 0.1245, 0.9185], ["O", 0.6825, 0.0842, 0.7204], ["O", 0.4798, 0.7773, 0.8107], ["Be", 0.0376, 0.0415, 0.7087], ["O", 0.4825, 0.2673, 0.8571], ["O", 0.2937, 0.1396, 0.774], ["O", 0.4191, 0.3956, 0.899], ["O", 0.6755, 0.3607, 0.6693], ["O", 0.2222, 0.8431, 0.77], ["O", 0.4835, 0.1598, 0.9144], ["Be", 0.3325, 0.698, 0.7935], ["Be", 0.34, 0.7146, 0.7317], ["Be", 0.9939, 0.1804, 0.8858], ["O", 0.0606, 0.5911, 0.8643], ["O", 0.9072, 0.8849, 0.793], ["O", 0.4507, 0.0393, 0.8121], ["Be", 0.9398, 0.9729, 0.9293], ["O", 0.2265, 0.4756, 0.8497], ["O", 0.9991, 0.23, 0.7169], ["Be", 0.1655, 0.2903, 0.7051], ["O", 0.9871, 0.7087, 0.8196], ["Be", 0.6649, 0.633, 0.8329], ["O", 0.9252, 0.9432, 0.7327], ["O", 0.3345, 0.6788, 0.9639], ["Be", 0.8299, 0.6648, 0.9243], ["O", 0.5992, 0.234, 0.7615], ["O", 0.0288, 0.9962, 0.9607], ["O", 0.3112, 0.4509, 0.7183], ["O", 0.3145, 0.9775, 0.867], ["Ta", 0.3289, 0.3841, 0.858], ["O", 0.486, 0.5284, 0.9605], ["O", 0.667, 0.536, 0.9142], ["Be", 0.4593, 0.0921, 0.8477], ["Be", 0.2828, 0.4775, 0.757], ["Be", 0.34, 0.5011, 0.6834], ["O", 0.0006, 0.9638, 0.6742], ["Be", 0.838, 0.1601, 0.7039], ["O", 0.1979, 0.16, 0.7123], ["Be", 0.3151, 0.2779, 0.7886], ["O", 0.3559, 0.6551, 0.6696], ["O", 0.7101, 0.0067, 0.8189], ["O", 0.9314, 0.3899, 0.8178], ["Be", 0.3334, 0.1429, 0.7059], ["Be", 0.4937, 0.1568, 0.9509], ["O", 0.1877, 0.5755, 0.9139], ["O", 0.4727, 0.9977, 0.9639], ["Be", 0.4666, 0.7052, 0.8441], ["O", 0.5528, 0.9845, 0.7686], ["Be", 0.5091, 0.008, 0.7056], ["Be", 0.6587, 0.8236, 0.918], ["Be", 0.4823, 0.678, 0.952], ["Be", 0.4987, 0.811, 0.6818], ["Be", 0.6506, 0.3651, 0.7388], ["Be", 0.5279, 0.3574, 0.6833], ["O", 0.5084, 0.5038, 0.6696], ["O", 0.8279, 0.8207, 0.9145], ["O", 0.177, 0.823, 0.9629], ["O", 0.8748, 0.1868, 0.8663], ["Be", 0.1837, 0.0359, 0.9445], ["Be", 0.7099, 0.0475, 0.8692], ["Be", 0.8248, 0.419, 0.688], ["Be", 0.7882, 0.8344, 0.8788], ["O", 0.847, 0.1802, 0.7668]]}, "definitions": "The barrier for holes is the channel's valence edge less the insulator's, and that for electrons is the insulator's conduction edge less the channel's. By our own rule, the glass's valence edge passes over one filled level for every 20 anions, which in oxides usually puts it 0.2 to 0.7 eV under the highest, and with nitrogen can put it further. Its conduction edge passes over up to as many empty levels that are spread over fewer than ten atoms.", "run_times": ["r²SCAN and HSE06 on the channel's crystal (8 atoms): 8 s on 16 vCPUs (Intel Xeon).", "melt, quench and vibrations of the glass with PET-MAD, 6 runs (139 atoms): 3,179 to 5,063 s each on 4 vCPUs (AMD EPYC).", "r²SCAN relaxation of the glass in the DFT code, 6 runs (139 atoms): 66 to 471 s each on 16 vCPUs (AMD EPYC, Intel Xeon).", "levels of the glass in the DFT code, once with HSE06 and twice with dielectric-dependent PBE0, 6 runs (139 atoms): 142 to 279 s each on 16 vCPUs (AMD EPYC, Intel Xeon).", "melt and quench of the insulator on the channel with PET-MAD, 10 runs (309 atoms): 1,184 to 1,861 s each on 16 vCPUs (AMD EPYC, Intel Xeon).", "r²SCAN relaxation of the stack in the DFT code, 10 runs (405 atoms): 203 to 634 s each on 16 vCPUs (Intel Xeon)."]}